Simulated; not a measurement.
{"formula": "Mg2Zr", "space_group": "Cmcm", "property": "optical response and colour of a metal", "method": {"name": "r²SCAN", "program": "dft", "known_error": "In our tests on 21 metals, its reflectance near 633 nm missed the measured one by 4 percentage points in the median, but by 19 to 28 in copper, TiN and AuAl₂, and in an earlier test by 38 in VN."}, "notes": ["The spectrum is that of independent particles, without local fields or spin–orbit coupling. The free electrons' damping isn't calculated, but taken as 0.1 eV. The transitions between bands are smeared by 0.1 eV, and their lifetimes, which would smooth peaks and dips, are left out.", "A reflectance is a flat surface's at normal incidence, and the colour is that of its mirror reflection in daylight. They and ε are means over polarisations. The film is free-standing and has that mean ε, and the sunlight is AM1.5G. The sphere is far smaller than the wavelength, and a value for a range is a mean over photon energy. The dip is the lowest clear local minimum from 390 to 750 nm, and its place is only rough.", "The lowest plasmon is taken as the first energy at which ε₁ rises through zero with an ε₂ under 2, or under 5 if that zero is sharp. The strongest peak of energy loss can lie far higher. Over 8 eV ε₁ often grazes zero, so the plasmon can be many eV wide, and another zero could have counted. Its energy hasn't been tested against measurement."], "structure": {"cell": {"a": 3.086, "b": 17.322, "c": 5.06}, "sites": [["Mg", "4c", 0, 0.0546, 0.25], ["Mg", "4c", 0, 0.3881, 0.25], ["Zr", "4c", 0, 0.7263, 0.25]], "relaxed_in": "r²SCAN", "starting_structure": "a calculated one from the Alexandria database"}, "values": {"unscreened_plasma_energy_of_free_electrons_eV": 4.25, "least_unscreened_plasma_energy_over_polarisations_eV": 3.6, "polarisation_of_plasmon_and_onset": "along c", "lowest_plasmon_eV": 12.67, "interband_onset_eV": null, "reflectance_percent": {"450 nm": 63, "550 nm": 62, "633 nm": 64, "650 nm": 64}, "permittivity_at_633_nm": {"ε1": -9.9, "ε2": 20}, "dip_in_reflectance": {"wavelength_nm": 550, "reflectance_percent": 62}, "interband_ε2": {"0.5 eV": 96, "0.75 eV": 72, "1 eV": 50, "1.25 eV": 37, "1.5 eV": 27, "2 eV": 20, "3 eV": 13, "5 eV": 4.1}, "plasmonic_quality_−ε1/ε2_at_633_nm": 0.49, "colour_CIELAB": {"L*": 83, "a*": 0, "b*": -1, "C*": 1}, "sunlight_absorbed_by_an_opaque_piece_percent": 31, "daylight_through_a_10_nm_film_percent": 22, "width_of_hyperbolic_range_eV": 0.0, "absorption_of_a_small_sphere_in_water_um2_per_um3": {"400 to 700 nm": 14, "700 to 1350 nm": 4.0}, "mean_interband_ε2_from_800_to_2500_nm": 53}, "ground_state": {"method": "r²SCAN", "program": "dft", "energy_above_hull_meV_per_atom": 71, "magnetic_order": "none"}, "notes_on_the_results": {"notes": ["The free electrons' plasma energy is 4.25 eV (4.5 along a, 3.6 along b and 4.6 along c). The plasmon is given for light polarised along c, where the crystal conducts best. With the transitions between bands, the lowest plasmon lies at 12.67 eV, where that polarisation's ε₁ rises through zero and ε₂, with the free electrons' part, is 0.29.", "For light polarised along c, the ε₂ of the transitions between bands is already over 1 at 0.3 eV, the lowest energy that is looked at, so no onset is given. A clear window, in which it stays under 1 just above the plasmon, is looked for only where the plasmon lies under 5 eV.", "At 633 nm, by axis, ε is −14 + 20i along a, −3.2 + 15i along b and −13 + 25i along c. Depending on the polarisation, it reflects 69% along a, 54% along b and 68% along c, a contrast of 15 points.", "The absorption of a small sphere of it in water has no strong, clear peak between 0.5 and 5 eV, but rises to 108 μm² per μm³ by 5 eV. The sphere's plasmon needs ε₁ near −3.5 and a small ε₂.", "The remaining notes are on the crystal's structure and ground state.", "Another structure of this formula, one from Alexandria in space group C2/m, lies 47 meV per atom below the crystal."]}, "run_times": {"this_property": ["r²SCAN single point with independent-particle optics (6 atoms, 450 k-points, 225-point k-mesh for the optics, 83 bands, k·p interpolation between the k-points): 37 s on 4 vCPUs (AMD EPYC)."]}}